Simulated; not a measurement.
{"formula": "In2Se3", "space_group": "Cc", "property": "surface energy and band edges", "of": {"face": "(0 0 1)", "terminations": ["half a plane of In, with Se at 2.35 Å beneath it as cut", "half a plane of In, with 2 Se at 0.74 Å beneath it as cut"]}, "method": {"name": "r²SCAN+rVV10 on a slab", "program": "dft"}, "notes": ["The cut leaves half of one plane on each side, and a face that ends in a whole plane can have very different values.", "The cut breaks 9.2 In–Se (2.52 to 2.64 Å) bonds per nm², for the two new faces together.", "The slab's two sides differ, so its energy and stress are their means, and any pair of numbers is in the order of the terminations.", "The slab is bare and stoichiometric. A learned potential (PET-OMat) chose its cut and starting positions, from which r²SCAN+rVV10 relaxed it, with its middle held."], "caution": "Some of these results are doubtful; see the notes after them.", "values": {"mean_surface_energy_J_per_m2": null, "ionisation_energy_eV": null, "electron_affinity_eV": null}, "structure": {"cell": {"a": 7.093, "b": 12.275, "c": 7.077, "beta": 109.23}, "sites": [["In", "4a", 0, 0.0847, 0], ["In", "4a", 0.0281, 0.2558, 0.5036], ["Se", "4a", 0.1249, 0.4243, 0.3517], ["Se", "4a", 0.138, 0.2669, 0.8956], ["Se", "4a", 0.1781, 0.0801, 0.3912]], "relaxed_in": "r²SCAN+rVV10", "starting_structure": "a calculated one from the Alexandria database", "slab": {"atoms": 40, "thickness_A": 13.4, "surface_cell": {"a": 7.09, "b": 12.28, "gamma": 90.0}}}, "ground_state": {"method": "r²SCAN+rVV10", "program": "dft", "energy_above_hull_meV_per_atom": 9, "magnetic_order": "none"}, "notes_on_the_results": {"notes": ["More than 3.5 Å below the face, neighbouring atoms move 0.6 Å against each other as the slab relaxes, so it may no longer be a piece of this crystal. So its figures are unreliable, and none is given as a value.", "The remaining notes are on the crystal's structure and ground state.", "The crystal lies 9 meV per atom above another structure of this formula, one built by analogy with a form of In₂S₃, in space group I4_1/amd.", "At its size, the gap in r²SCAN+rVV10 is typically 20 to 40% too narrow, by our tests, and can be under half the real one."], "on_the_method": {"known_error": "None applies, since it gives no value."}}, "run_times": {"this_property": ["The learned potential PET-OMat, first guess at the structure, which DFT may not use (10 atoms): 8 s on 4 vCPUs (Intel Xeon).", "The learned potential PET-OMat, screening and relaxations of candidate slabs, 4 runs (at most 128 atoms): from 50 s (1 face) to 5.5 min (14 faces) on 16 vCPUs, summing to 8.8 min.", "r²SCAN+rVV10 relaxation in a fixed cell, 8 runs (cell with vacuum): from 24 s (30 atoms, 9 k-points, 5 steps) to 2.7 min (40 atoms, 36 k-points, 6 steps) on 16 vCPUs (AMD EPYC), summing to 8.0 min.", "r²SCAN+rVV10 single point, 26 runs: from 8 s (20 atoms, 24 k-points) to 4.6 min (60 atoms, 40 k-points, cell with vacuum) on 16 vCPUs, summing to 34 min.", "r²SCAN+rVV10 single point, 6 runs: from 13 s (10 atoms, 36 k-points) to 28 s (30 atoms, 4 k-points, cell with vacuum) on 4 vCPUs (AMD EPYC), summing to 1.9 min.", "r²SCAN+rVV10 single point with band energies, 2 runs (40 atoms, 9 k-points, bands at 20 k-points, cell with vacuum): 55 s each on 16 vCPUs (AMD EPYC).", "r²SCAN+rVV10 single point with band energies, 2 runs (10 atoms, bands at 1 k-point): 9 s (3×3×3 k-mesh) and 14 s (4×4×4 k-mesh) on 4 vCPUs (AMD EPYC).", "HSE06 single point (10 atoms, 4×4×4 k-mesh): 27 s on 16 vCPUs (AMD EPYC).", "HSE06 single point, 3 runs (30 atoms, cell with vacuum): from 47 s (4 k-points) to 2.6 min (9 k-points) on 16 vCPUs (AMD EPYC), summing to 4.2 min.", "Together these used 15 vCPU-hours.", "These runs were for 8 cuts of its faces together."]}}